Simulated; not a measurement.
{"formula": "GaAlN2", "space_group": "Pmc2_1", "property": "dielectric response", "method": {"name": "r²SCAN perturbation theory, at 0 K", "program": "dft", "known_error": "In our tests against measurements, in r²SCAN, electronic permittivities of main-group and closed-shell compounds were typically 4% too high (65 crystals), and static ones under 20 were 4% off (85, mostly measured at room temperature)."}, "notes": ["The indices and the reflectance, at normal incidence, hold well below the gap and above the vibrations, and the polarisability is by Clausius and Mossotti's relation. A single permittivity is a mean over directions, and the single index and the reflectance follow from the mean electronic permittivity. The principal indices are listed lowest first, and the birefringence is their spread.", "Tensors have x along a and y in the plane of a and b, and a Born tensor is that of the atom at its site's listed position, with a row for each direction of the field. An element's sites are numbered in the structure's order.", "The listed frequencies are harmonic, at Γ and transverse, with each degenerate set given once. Stability away from Γ wasn't calculated.", "The static permittivity is for a cell that keeps its shape, so it leaves out any part from a piezoelectric strain.", "The remaining notes are on the crystal's structure and ground state.", "The gap in r²SCAN is typically 20 to 30% too narrow, by our tests."], "caution": "Some of these results are doubtful; see the notes after them.", "structure": {"cell": {"a": 3.145, "b": 5.438, "c": 5.093}, "sites": [["Ga", "2a", 0, 0.1683, 0], ["Al", "2b", 0.5, 0.3342, 0.4995], ["N", "2a", 0, 0.1734, 0.385], ["N", "2b", 0.5, 0.3404, 0.8712]], "relaxed_in": "r²SCAN", "starting_structure": "an ordered model of a disordered alloy, made by putting other elements into a structure from the Materials Project or the Crystallography Open Database and relaxing it with the learned potential PET-OMat"}, "values": {"static_permittivity": 8.96, "electronic_permittivity": 4.76, "ionic_permittivity": 4.21, "refractive_index": 2.18, "principal_refractive_indices": [2.167, 2.17, 2.205], "birefringence": 0.038, "reflectance_below_the_gap": 0.138, "electronic_polarisability_Å3_per_formula_unit": 5.78, "static_permittivity_tensor": [[8.6, 0, 0], [0, 8.58, 0], [0, 0, 9.71]], "electronic_permittivity_tensor": [[4.71, 0, 0], [0, 4.7, 0], [0, 0, 4.86]], "born_charges_e": [{"site": "Ga", "mean": 2.62, "tensor": [[2.64, 0, 0], [0, 2.48, -0.08], [0, 0.15, 2.74]]}, {"site": "Al", "mean": 2.61, "tensor": [[2.49, 0, 0], [0, 2.67, -0.09], [0, 0.17, 2.67]]}, {"site": "N1", "mean": -2.58, "tensor": [[-2.45, 0, 0], [0, -2.56, 0.02], [0, -0.03, -2.72]]}, {"site": "N2", "mean": -2.65, "tensor": [[-2.68, 0, 0], [0, -2.59, 0.04], [0, -0.02, -2.69]]}], "infrared_active_frequencies_cm-1": [174, 219, 266, 315, 397, 431, 471, 581, 588, 597, 616, 647, 678, 680, 711, 724, 732], "permittivity_that_each_adds": [0.0, 0.0, 0.06, 0.15, 0.1, 0.01, 0.02, 1.23, 0.82, 0.5, 0.12, 0.6, 0.07, 0.42, 0.05, 0.03, 0.05], "other_optical_frequencies_cm-1": [147, 228, 567, 669], "highest_polar_longitudinal_frequency_cm-1": 848}, "measured": ["Measured on Al0.5Ga0.5N (alloy, P63mc): electronic permittivity 4.4 (film, in the basal plane, infrared ellipsometry)."], "ground_state": {"method": "r²SCAN", "program": "dft", "energy_above_hull_meV_per_atom": 3, "magnetic_order": "none"}, "notes_on_the_results": {"notes": ["The k-mesh may be coarse for the vibrations. It wasn't refined further, since a small error in their forces would change the static permittivity by under 4%.", "Of the 4.21 that the ions add to the mean permittivity, 1.23 comes from the vibration at 581 cm⁻¹ (kinetic energy 76% N and 19% Al), 0.82 from that at 588 cm⁻¹ (87% N) and 0.60 from that at 647 cm⁻¹ (69% N and 31% Al). The lowest vibration that adds 0.1 or more is at 315 cm⁻¹ (47% Al, 38% Ga and 15% N), and adds 0.15. The polar vibrations' mean frequency, weighted by what each adds and taken over inverse squares, is 573 cm⁻¹. That leaves out those under 315 cm⁻¹, which together add only 0.06.", "The lowest optical vibration's kinetic energy is 89% Ga and 11% N, and the highest one's 93% N."]}, "run_times": {"this_property": ["r²SCAN DFPT Γ-point phonons, permittivity and Born charges with their ground state (8 atoms, 108 k-points, 108-point k-mesh for the density and further k-points of its own for the field's response): 10 s on 16 vCPUs (AMD EPYC)."]}}